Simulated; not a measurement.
{"formula": "Cs6H3ClF2", "space_group": "C2/m", "property": "Bader charges", "method": {"name": "r²SCAN+rVV10, with Bader's analysis of the density", "program": "our DFT code", "known_error": "In our tests on over 100 crystals, our DFT code's and VASP's mean charges of an element differed by 0.01 e in the median, and by about 0.3 e at most, in perchlorates, where our DFT code's match a calculation with all the electrons."}, "notes": ["A Bader charge is not an oxidation state: in a salt it's usually smaller, and in an alloy it also counts how the atoms share the space.", "Our own script averages the atoms' charges, and gives any maximum of the density on a bond between two like atoms of a non-metal or metalloid to those atoms.", "The remaining notes are on the crystal's structure and ground state.", "The gap in r²SCAN+rVV10 is typically 20 to 30% too narrow, by our tests."], "structure": {"cell": {"a": 19.39, "b": 4.423, "c": 8.968, "beta": 103.34}, "sites": [["Cs", "4i", 0.1699, 0, 0.0729], ["Cs", "4i", 0.1754, 0, 0.6047], ["Cs", "4i", 0.4924, 0, 0.2201], ["H", "2a", 0, 0, 0], ["H", "4i", 0.3372, 0, 0.6713], ["Cl", "2c", 0, 0, 0.5], ["F", "4i", 0.3285, 0, 0.1576]], "relaxed_in": "r²SCAN+rVV10", "starting_structure": "a calculated one from the Alexandria database"}, "values": {"mean_charges_e": {"Cs": 0.82, "H": -0.76, "Cl": -0.84, "F": -0.89}, "mean_basin_volumes_Å3": {"Cs": 39.6, "H": 20.3, "Cl": 35.5, "F": 19.2}}, "ground_state": {"method": "r²SCAN+rVV10", "program": "our DFT code", "energy_above_hull_meV_per_atom": 34, "magnetic_order": "none"}, "run_times": {"this_property": ["Our DFT code, r²SCAN+rVV10 single point with Bader charges (12 atoms, 120 k-points): 12 s on 16 vCPUs (Intel Xeon)."]}}